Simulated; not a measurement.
{"formula": "C4H10O6Zn", "space_group": "C2/c", "property": "spin–orbit splittings at the band edges", "method": {"name": "r²SCAN with spin–orbit coupling", "program": "dft", "known_error": "In our tests on 11 semiconductors with no atom heavier than tellurium, r²SCAN's split-off energies were typically 5% under the measured ones (in Carrier and Wei, arXiv:cond-mat/0403409), while its gaps are usually too narrow, and its spin splittings have had only one test against measurement (Sakano et al., arXiv:1205.3005)."}, "notes": ["The bands, and so the gap, were made self-consistent with spin–orbit coupling, with no atom moved.", "The crystal has an inversion, which with time reversal keeps every level twofold, so no band's spins are split.", "Coordinates of k are in the reciprocal axes of the conventional cell.", "The remaining notes are on the crystal's structure and ground state.", "In a crystal of molecules, the gap in r²SCAN+rVV10 was typically 35 to 45% narrower than by G₀W₀ in our tests."], "caution": "The crystal's structure or ground state is in some doubt; see the notes after the results.", "values": {"r²SCAN_gap_without_the_coupling_eV": 5.61, "r²SCAN_gap_with_the_coupling_eV": 5.61, "valence_top_at": "near k = (0.21, 0.46, 0.08)", "conduction_bottom_at": "near k = (0.04, 0.54, 0)", "valence_spin_splitting_meV": 0, "valence_spin_splitting_coefficient_α_eV_Å": 0, "conduction_spin_splitting_meV": 0, "conduction_spin_splitting_coefficient_α_eV_Å": 0}, "structure": {"cell": {"a": 12.203, "b": 5.527, "c": 10.705, "beta": 91.9}, "sites": [["Zn", "4e", 0, 0.0571, 0.25], ["H", "8f", 0.0903, 0.1692, 0.9375], ["H", "8f", 0.108, 0.3375, 0.8173], ["H", "8f", 0.1067, 0.3342, 0.5264], ["H", "8f", 0.2213, 0.4836, -0.002], ["H", "8f", 0.2238, 0.3203, 0.6301], ["C", "8f", 0.1228, 0.3662, 0.1481], ["C", "8f", 0.1729, 0.4393, 0.5719], ["O", "8f", 0.0805, 0.1807, 0.0935], ["O", "8f", 0.0988, 0.1676, 0.8457], ["O", "8f", 0.1168, 0.3851, 0.2648]], "relaxed_in": "r²SCAN+rVV10", "starting_structure": "a measured one from the Crystallography Open Database"}, "ground_state": {"method": "r²SCAN+rVV10", "program": "dft", "energy_above_hull_meV_per_atom": 68, "magnetic_order": "none"}, "notes_on_the_results": {"notes": ["Without the coupling, neither edge is a threefold level that lies clear of the other bands, so no split-off energy is given.", "The remaining notes are on the crystal's structure and ground state.", "Its volume ends 11% smaller and its cell's a ends 12% shorter than in the measured structure from which it began. The calculation leaves out thermal and zero-point expansion."]}, "run_times": {"this_property": ["r²SCAN single point (42 atoms, 30 k-points): 6 s on 4 vCPUs (AMD EPYC).", "r²SCAN single point (42 atoms, 108 k-points): 9 s on 16 vCPUs (Intel Xeon).", "r²SCAN single point with band energies, 2 runs (42 atoms, 30 k-points): 7 s (bands at 43 k-points) and 18 s (bands at 64 k-points) on 16 vCPUs (Intel Xeon).", "r²SCAN+SOC single point with band energies (42 atoms, 30 k-points, with a search for the band edges over many further k-points): 17 s on 16 vCPUs (AMD EPYC).", "Together these used 14 vCPU-minutes."]}}